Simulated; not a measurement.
{"material": "amorphous Zr₅₀N₄₀W₁₀", "nominal_atomic_percent": {"N": 40.0, "W": 10.0, "Zr": 50.0}, "how_its_cells_were_made": "The learned potential PET-MAD-S 1.6 cooled 6 melts of about 100 atoms (starting temperature 3900 to 4400 K) at 91 to 290 K/ps, with its pressure corrected to DFT's, to 45% of their starting temperature, and then to 300 K in a few ps. VASP, in r²SCAN at one k-point, without spin, then relaxed each glass's atoms and volume at 0 K. Springs keep nitrogen atoms from pairing while a cell is hot, so a real melt might lose that nitrogen as gas. So fast a quench leaves more disorder than a real glass has, and the composition may really crystallise or unmix.", "cells": 6, "density": {"method": "The volume that VASP's r²SCAN gave after the learned potential's quench.", "known_error": "Against 31 measured amorphous metals it was 3% high on average, and its root-mean-square error in a change was 9%.", "g_per_cm3": 7.65}, "resistivity": {"method": "Calculated by the Kubo–Greenwood formula, in r²SCAN without spin, by our plane-wave PAW DFT code, at 500 eV on a shifted 3×3×3 mesh. The formula's delta function is broadened to a half-width of 0.1 eV at 1/e of its height. The cells' conductivities are averaged over the axes and then over the cells. The structure is VASP's relaxed one, with no thermal motion, so the temperature enters only by the Fermi function. Spin–orbit coupling, localisation beyond the cell, and a real sample's impurities, voids and surfaces are left out.", "known_error": "It narrowly missed our bar on 93 measured amorphous metals with under 40% of Mn, Fe and Co. It was about 10% low on average, and the root-mean-square error of the logarithm was 26% (32% among films), against 53% for one constant. By a split made afterwards, the 71 that are based on transition metals give 21% against 28%, with 83% of clearly different pairs in the right order, where our bar is 85%. All ten that measure over 300 µΩ cm came out at 0.4 to 0.7 of that. Only one of the 93 held nitrogen, and none was a boride or phosphide of an early transition metal.", "numerical_tests": "In tests on other cells, a 4×4×4 mesh moved seven resistivities by −2 to +7%. In PBEsol, 200 atoms moved three glasses' by about 1%, and raised a better conductor's by 19%. Our own sum on VASP's matrix elements agreed within 3% in three cells, in r²SCAN and PBEsol.", "cautions": ["Some of these results are doubtful; see the notes after them."], "at_300_k_microohm_cm": 305.0, "its_standard_error_over_the_cells": 7.0, "by_cell_microohm_cm": {"1": 321.0, "2": 319.0, "3": 296.0, "4": 324.0, "5": 281.0, "6": 295.0}, "at_other_broadenings_microohm_cm": {"0.05 eV": 345.0, "0.2 eV": 288.0, "0.4 eV": 265.0}, "notes_on_the_results": {"cautions": ["In cell 1, Bragg reflections are stronger than in most of our glasses, and such partial order can lower the resistivity.", "In cells 1, 2, 3, 5 and 6, the program found no broadening at which the conductivity is level at 300 K.", "The ten checked alloys that were calculated at over 200 µΩ cm came out at 0.5 to 1.4 of their measured values, and mostly too low."]}}, "thermal_conductivity": {"method": "The electrons' part is from the same Kubo–Greenwood sums, in r²SCAN without spin, by our plane-wave PAW DFT code. The vibrations' part is by the harmonic theory of Allen and Feldman, in r²SCAN without spin, by our plane-wave PAW DFT code. That relaxed the atoms of cells 1 and 2 again, and found the force constants by perturbation theory, at 500 eV and Γ with the levels smeared by 0.2 eV. They were interpolated to 4×4×4 wavevectors, and the theory's delta function was given a standard deviation of 0.76 meV. The structure is frozen at every temperature. Anharmonicity and the long free paths of sound waves are left out.", "known_error": "It failed our check on 17 totals from laboratories, with a root-mean-square error of the logarithm of 44%, against 42% for a guess from one resistivity for all. Without one paper's three Fe–Sn films, whose values are indirect, those are 27 and 39%. By a split made afterwards, the seven non-magnetic ones, all bulk glasses of Zr or Pd, give 9 and 15%, but are too few to judge by. The electrons' part has the resistivity's error. In five non-magnetic glasses the vibrations' part was 0.4 to 0.8 of what the measured total leaves after the Wiedemann–Franz law. Only room temperature was compared.", "total_at_300_k_w_per_m_k": 3.04, "electrons_part_at_300_k_w_per_m_k": 2.45, "their_lorenz_number_v2_per_k2": 2.49e-08, "vibrations_part_at_300_k_w_per_m_k": 0.59, "total_by_temperature_w_per_m_k": {"100 K": 1.2, "150 K": 1.7, "200 K": 2.16, "250 K": 2.6, "300 K": 3.04, "400 K": 3.92, "500 K": 4.82, "600 K": 5.74}}, "thermopower": {"method": "The same Kubo–Greenwood sums, in r²SCAN without spin, by our plane-wave PAW DFT code.", "known_error": "It isn't converged in the mesh or the broadening, and halving or doubling that flipped its sign in about a third of 270 alloys. In three papers' nine glasses, eight of them based on Ca or Ga, its sign was right, and its root-mean-square error was 4 µV/K, against 6 for guessing zero. It didn't follow their changes with composition.", "at_300_k_microvolt_per_k": -1.1, "its_standard_error_over_the_cells": 2.0, "at_other_broadenings_microvolt_per_k": {"0.05 eV": 1.2, "0.2 eV": -0.5}}, "density_of_states": {"method": "Our sums over the same levels, in r²SCAN without spin, by our plane-wave PAW DFT code, each broadened by exp(−x²/s²) with s = 0.15 eV, and counting both spins.", "known_error": "It wasn't checked against measurements. A measured Sommerfeld coefficient is larger than the bare one, by the electrons' coupling to vibrations and spins.", "at_the_fermi_level_per_ev_and_atom": 0.42, "bare_sommerfeld_coefficient_mj_per_k2_and_mole_of_atoms": 0.98, "by_depth_below_the_fermi_level_per_ev_and_atom": {"0.5 eV": 0.5, "1 eV": 0.55, "1.5 eV": 0.51, "2 eV": 0.39, "2.5 eV": 0.33, "3 eV": 0.34, "3.5 eV": 0.51, "4 eV": 0.7, "4.5 eV": 0.88, "5 eV": 0.88, "5.5 eV": 0.72, "6 eV": 0.61, "6.5 eV": 0.34, "7 eV": 0.1, "7.5 eV": 0.0, "8 eV": 0.0}}, "thermodynamics": {"method": "Our harmonic sums over the modes of cells 1 and 2, in r²SCAN without spin, by our plane-wave PAW DFT code, at constant volume and with no part for electrons or spins.", "known_error": "They weren't checked against measurements. They leave out anharmonicity, expansion, the glass transition and the configurational entropy.", "heat_capacity_j_per_g_k": {"100 K": 0.149, "150 K": 0.211, "200 K": 0.252, "250 K": 0.28, "300 K": 0.299, "400 K": 0.322, "500 K": 0.334, "600 K": 0.341}, "vibrational_entropy_at_300_k_j_per_k_and_mole_of_atoms": 24.4, "zero_point_energy_mev_per_atom": 52.9}, "notes_on_the_results": {"remarks": ["5 of the 6 melts showed Bragg peaks at first, and ended amorphous only when cooled again, faster."]}, "run_times": ["r²SCAN ground state and Kubo–Greenwood sums in our DFT code, 6 runs (100 atoms): 134 to 187 s each on 16 vCPUs (AMD EPYC).", "r²SCAN relaxation, perturbation theory and Allen–Feldman sums in our DFT code, 2 runs (100 atoms): 505 to 556 s each on 16 vCPUs (AMD EPYC)."]}